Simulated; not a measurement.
{"property": "adsorption energy beyond DFT", "adsorbate": "BCl3", "adsorbate_name": "boron trichloride", "adsorbate_formula": "BCl3", "surface": "bare cubic TaN(100), distorted", "series": ["Adsorption of chlorinating gases on bare cubic TaN(100), distorted, changing the gas", "Adsorption of compounds of B on bare cubic TaN(100), distorted, changing the ligands", "Adsorption of the compounds MCl3 on bare cubic TaN(100), distorted, changing the central atom M", "Adsorption of BCl3 on the bare (100) faces of cubic nitrides and carbides, changing the compound"], "definition": "The energy of the slab with one adsorbate, less those of the relaxed clean slab and the free adsorbate, so that a negative one means binding. It has no zero-point, thermal or spin–orbit term.", "slab": "The slab was cut from the bulk crystal, with 3 atomic layers. The lowest is held at the bulk's places. The best arrangements from annealing with the learned potential PET-MAD-S were at most 0.01 eV lower in DFT. Its cell has 48 Ta and 48 N, and one adsorbate on one side, which is 0.65 per nm².", "structures": "A value beyond DFT is from single points on r²SCAN+rVV10's lattice and structures, and not at its own minimum. The structure with the adsorbate is the lowest found in which it stays whole, from poses that learned potentials proposed. 2 of its Cl are each bonded to 1 Ta of the surface; its B is bonded to 1 N of the surface. Within the slab 1 Ta–N bond opened.", "methods": {"RPA": "Exact exchange and the RPA's correlation on PBEsol's orbitals, with PAW, cutoffs of 570 eV for the orbitals and 200 eV for the response, and the DFT code's own corrections for that cutoff and for the mesh. It takes the whole slab, without spin, in a cell 20 Å high, with a shifted 2×2 mesh, and the free adsorbate in a box. The slab has Fermi–Dirac smearing of 0.1 eV.", "the functionals": "Plane-wave PAW DFT, with a dipole correction and Gaussian smearing of 0.2 eV, extrapolated to none. r²SCAN+rVV10 relaxed the slabs at a cutoff of 570 eV with a Γ-centred 3×3 mesh. rev-vdW-DF2 and vdW-DF2 each relaxed the lowest structure and its references again, with no search of its own (so a looser form may be lower in it) and with the slab scaled to its own lattice, at 510 eV (570 for vdW-DF2). The free adsorbate is in a box, at Γ with 0.01 eV of smearing. The DFT code's cutoffs are the middle of a smooth edge, and its single points have its search for lower electronic states. The slab's runs have no spin."}, "known_errors": {"beyond DFT": "This sort of face and adsorbate is unchecked against measurements. In tests of convergence alone, a finer mesh or a higher response cutoff moved the RPA by 0.01 eV (1%) on average.", "the functionals": "Against 5 measured energies of small molecules on RuO₂, IrO₂ and TiN, r²SCAN+rVV10 failed our check. It missed them by 0.47 eV on average (41% of their mean), mostly binding too strongly. The other methods' errors in the energies were 31% in rev-vdW-DF2, 17% in vdW-DF2 and 36% in RPBE. None of those adsorbates had B or Cl. Against the RPA on its own structures, on Cu, Ru, Mo and TiN, r²SCAN+rVV10 bound molecules more strongly by 0.42 eV on average (44%, in 38 cases), and atoms and radicals by 0.45 eV (12%, in 17). rev-vdW-DF2 did so by 21% and 13%. In 70 random cases, two searches that were at least as thorough as this one differed by over 0.05 eV in five (by up to 1.2 eV, or about 50%), and in a sixth only one of them found a minimum with the molecule whole. So a lower structure is missed in a few per cent or more. In 25 cases, 1.3 to 2 times the area moved the energy by 0.02 eV on average (1%), and 0.19 at most. On ten metallic faces two more held layers moved CO's and O's energies by 0.06 eV on average (2%), and by 0.13 at most. "}, "notes": ["Real cubic TaN has vacancies. This perfect, thin slab distorts, which lifts one top N in four and lowers the energy by about 0.17 eV for each top Ta. That pattern is this cell's, not a measured one, and an adsorbate can change it.", "The energies here count from a higher, metastable form."], "doubts": ["Some of these results are doubtful; see the notes after them."], "adsorption_energy_eV": {"RPA": -2.56, "r²SCAN+rVV10": -3.15, "rev-vdW-DF2": -2.59, "vdW-DF2": -2.32}, "agreement": "All the methods agree on the sign.", "structure": {"about": "In Å, from the slab's nearest atom, with z along the outward normal.", "cell_ang": [[12.409, 0.0, 0.0], [0.0, 12.409, 0.0], [0.0, 0.0, 26.0]], "adsorbate": ["B 0.32 0.00 1.44", "Cl 1.49 -1.54 1.73", "Cl 1.49 1.54 1.73", "Cl -1.06 0.00 2.61"], "nearest_atoms_of_the_slab": ["N 0.00 0.00 0.00", "Ta 1.51 1.48 -0.87", "Ta 1.51 -1.48 -0.87", "Ta -1.39 1.47 -0.93", "Ta -1.39 -1.47 -0.93", "N 0.02 -3.19 -0.76", "N 0.02 3.19 -0.76", "N 3.17 3.04 -0.78", "N 3.17 -3.04 -0.78", "N 3.22 0.00 -0.78", "N -3.02 0.00 -0.72", "Ta 0.10 0.00 -2.98"]}, "notes_on_the_results": {"doubts": ["In the runs for the RPA, the DFT code warned of density in vacuum.", "An atom of the slab more than 5 Å from the adsorbate moved by 0.6 Å, so the value may depend on the size of the cell."]}, "run_times": ["the RPA on PBEsol's orbitals, in the DFT code, 2 runs (96 to 100 atoms): 351 to 545 s each on one H200.", "the RPA on PBEsol's orbitals, in the DFT code (4 atoms): 23 s on one H100."]}